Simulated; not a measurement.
{"formula": "K2UTe3", "space_group": "C2/m", "property": "altermagnetism and spin splitting", "method": {"name": "r²SCAN+rVV10", "program": "dft", "known_error": "Its classing of a given order agreed with a second analysis for all 137 antiferromagnets in our tests, so it is as sure as the calculated order and structure."}, "notes": ["These values belong to the calculated collinear order, which may well not be the real one, and another order would have others.", "The values leave out spin–orbit coupling.", "The remaining notes are on the crystal's structure and ground state.", "A partly filled 5f shell has several states in r²SCAN, and a calculation can end in one that is up to 0.1 eV per atom above the lowest, with another gap and another ranking of the magnetic orders.", "The moments on uranium are the spins alone, without the orbital moment, which opposes the spin and is usually as large or larger. The real moments on uranium, and their order, may be quite different, or they may vanish.", "r²SCAN+rVV10 can choose the wrong magnetic order, or give one to a crystal that really has none."], "caution": "The crystal's structure or ground state is in some doubt; see the notes after the results.", "values": {"is_altermagnet": false, "largest_spin_moment_within_a_sphere_μB": 2.26}, "structure": {"cell": {"a": 8.021, "b": 13.855, "c": 8.497, "beta": 108.4}, "sites": [["K", "2a", 0, 0, 0], ["K", "2d", 0, 0.5, 0.5], ["K", "4g", 0, 0.346, 0], ["U", "4h", 0, 0.168, 0.5], ["Te", "4i", 0.2067, 0, 0.7125], ["Te", "8j", 0.2434, 0.1834, 0.2818]], "relaxed_in": "r²SCAN+rVV10", "starting_structure": "a measured one from the Crystallography Open Database"}, "ground_state": {"method": "r²SCAN+rVV10", "program": "dft", "energy_above_hull_meV_per_atom": 0, "magnetic_order": "antiferromagnetic"}, "notes_on_the_results": {"notes": ["In the calculated order, spins are opposed in half of the U–U pairs at 4.61 Å and in none at 4.66 Å. The real crystal's pattern can be another.", "It isn't an altermagnet, since a translation takes one spin's atoms to the other's, which makes the two spins' bands the same at every k-point. None of the orders that were searched is one.", "The remaining notes are on the crystal's structure and ground state.", "The ground state's band edges weren't searched for again with spin–orbit coupling, so its gap with that may be too wide.", "In r²SCAN+rVV10, a gap as narrow as this crystal's is often half the real one, or less."]}}